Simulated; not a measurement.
{"formula": "AcZnSnH", "space_group": "P3m1", "property": "orbital make-up of the electronic states", "method": {"name": "r²SCAN, with Löwdin's projections of the states", "program": "our DFT code", "known_error": "In our tests on 61 crystals, our DFT code and VASP agreed within 0.05 eV on a centre and 1 point on a share nine times in ten, but another choice of orbitals often changes a share by 10 to 60% of itself, and typically moves a centre by 0.1 eV, or by 0.3 for an early metal's d and 0.7 for a metal's p."}, "notes": ["Our DFT code projects the states on free atoms' orbitals, made orthogonal by Löwdin's method, and our own script averages over energy, so counts and shares are approximate.", "A shell's centre is the mean energy of the middle 80% of its filled states, over all its element's atoms, and its marks are the means around their 10% and 90% points. Its count includes its share of the bonds, so a formally empty shell has one too.", "In our tests against measurement (in arXiv:1505.05245 and arXiv:2007.11150), r²SCAN put the d states of Zn and Cd 1.6 to 3.2 eV too high.", "Energies are from the valence-band top, and states are counted down to −12 eV, or −17 for Ac 6d, Zn 3d, Sn 5s and Sn 5p. A shell may have gaps between its marks, so its centre is a mean and needn't be a level. Weight in a distant band can pull a mark far out, and the centre too.", "The shares of the highest filled and the lowest empty state are means over any states that are degenerate with them. Those within 0.3 eV can differ, since a flatter band nearby can outweigh that state.", "The rest of the states lies in shells that aren't named, such as most elements' outer s, or in no orbital, as between the atoms. Most metals' empty p shells aren't projected on, so their neighbours' counts and shares take in part of that weight.", "The d shell of Ac is wide enough to take in part of the neighbours' states, so its weight in the filled states can be too high.", "The f shell of Ac is empty in the free atom, so its count is mixed in from other states, and its weight in the filled states depends much on the projection.", "r²SCAN puts the empty f levels of Ac too low, so their share of the lowest empty states can be too high.", "These states are calculated without spin–orbit coupling, which would split Sn 5p.", "The remaining notes are on the crystal's structure and ground state.", "With spin–orbit coupling a gap in r²SCAN is usually too narrow, so it needn't be nearer the real one than the gap without."], "values": {"filled_shells": {"Ac 6d": {"electrons_per_atom": 2.2, "centre_eV": -3.16, "lower_mark_eV": -7.7, "upper_mark_eV": -1.0}, "Ac 5f": {"electrons_per_atom": 0.5, "centre_eV": -3.0, "lower_mark_eV": -7.4, "upper_mark_eV": -0.9}, "Zn 3d": {"electrons_per_atom": 9.9, "centre_eV": -7.76, "lower_mark_eV": -8.1, "upper_mark_eV": -7.4}, "Sn 5s": {"electrons_per_atom": 1.4, "centre_eV": -7.61, "lower_mark_eV": -8.9, "upper_mark_eV": -4.7}, "Sn 5p": {"electrons_per_atom": 3.4, "centre_eV": -2.19, "lower_mark_eV": -6.1, "upper_mark_eV": -1.0}, "H 1s": {"electrons_per_atom": 1.2, "centre_eV": -4.85, "lower_mark_eV": -7.8, "upper_mark_eV": -2.1}}, "shares_within_0.3_eV_of_the_valence_band_top_percent": {"Sn 5p": 63, "Ac 6d": 15, "Ac 5f": 13, "Zn 3d": 2, "H 1s": 1, "the rest": 5}, "shares_within_0.3_eV_of_the_conduction_band_bottom_percent": {"Ac 6d": 54, "Ac 5f": 14, "Sn 5p": 7, "H 1s": 4, "Sn 5s": 2, "the rest": 19}, "shares_of_the_highest_filled_state_percent": {"Sn 5p": 72, "Ac 5f": 17, "Ac 6d": 5, "Zn 3d": 2, "the rest": 4}, "shares_of_the_lowest_empty_state_percent": {"Ac 6d": 25, "Ac 5f": 23, "Sn 5p": 19, "Sn 5s": 10, "H 1s": 1, "the rest": 22}}, "structure": {"cell": {"a": 4.542, "c": 4.818}, "sites": [["Ac", "1a", 0, 0, 0], ["Zn", "1b", "1/3", "2/3", 0.4408], ["Sn", "1c", "2/3", "1/3", 0.5287], ["H", "1b", "1/3", "2/3", 0.0687]], "relaxed_in": "r²SCAN", "starting_structure": "a calculated one from the Alexandria database"}, "ground_state": {"method": "r²SCAN", "program": "our DFT code", "energy_above_hull_meV_per_atom": 0, "magnetic_order": "none"}, "notes_on_the_results": {"notes": ["The remaining notes are on the crystal's structure and ground state.", "At its size, the gap in r²SCAN is typically 20 to 40% too narrow, by our tests, and can be under half the real one."]}, "run_times": {"this_property": ["Our DFT code, r²SCAN single point with density of states (4 atoms, 384 k-points, 2,352-point k-mesh for the density of states): 45 s on 4 vCPUs (Intel Xeon)."]}}